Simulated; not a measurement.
{"formula": "GdPt2", "space_group": "Fd-3m", "property": "relaxed structure and ground state", "method": {"name": "PBEsol", "program": "VASP 6.6.1", "in_general": "The crystal is relaxed with density functional theory in VASP, a plane-wave PAW code, using PBEsol, a GGA functional, with spin. DFT starts from a learned potential's guess (PET-MAD or PET-OMat) where that lies near the starting structure, and from the starting structure too where the guess goes far. A few collinear magnetic orders are tried wherever a moment survives, and the relaxation keeps the starting symmetry unless such an order lowers it. All this is at 0 K, for perfectly ordered crystals, without zero-point energy, spin–orbit coupling, a Hubbard U or long-range dispersion forces. VASP gives the energies, forces and stresses, and our own optimiser moves the atoms and the cell, with the stress corrected for the finite cutoff."}, "structure": {"origin_choice": 2, "cell": {"a": 7.617}, "sites": [["Gd", "8a", 0.125, 0.125, 0.125], ["Pt", "16d", 0.5, 0.5, 0.5]], "relaxed_in": "PBEsol", "starting_structure": "a measured one from the Crystallography Open Database", "before_relaxation": {"space_group": "Fd-3m", "origin_choice": 2, "cell": {"a": 7.634}, "sites": [["Gd", "8a", 0.125, 0.125, 0.125], ["Pt", "16d", 0.5, 0.5, 0.5]]}}, "values": {"volume_Å3_per_atom": 18.41, "density_g_per_cm3": 16.46, "formation_energy_eV_per_atom": -1.104, "band_gap_eV": 0.0, "magnetic_order": "antiferromagnetic", "net_spin_moment_μB_per_formula_unit": 0.0, "largest_atomic_spin_moment_μB": 6.93}, "measured": ["Measured at an unlisted temperature: a = 7.634 Å (Journal of Physics F 6, 1125, 1976; COD 1522996). The relaxed volume is 0.7% smaller."], "notes_on_the_results": {"notes": ["Relaxed GdPt₂: space group Fd-3m, 6 atoms in the primitive cell, 18.41 Å³ per atom, 16.46 g/cm³", "Neighbours: Gd has 12 Pt at 3.16 Å and 4 Gd at 3.30 Å. Pt has 6 Pt at 2.69 Å and 6 Gd at 3.16 Å [icosahedron].", "Formation energy: −1.104 eV per atom, from hcp Gd (space group P6_3/mmc, antiferromagnetic in PBEsol, unlike the real metal) and fcc Pt (space group Fm-3m).", "Magnetism: undecided, since the lowest states are too close to rank with confidence. One has a net moment of 7.0 μB per formula unit, and the results here are for another, which is antiferromagnetic, with no net moment. Spins are opposed in 3/4 of the Gd–Gd pairs at 3.30 Å. The spins form (111) layers 1.1 to 3.3 Å apart, two up and two down. The moments within atomic spheres, whose radii are about 0.4 of each atom's shortest bond and so grow with it, are Gd ±6.93 μB.", "This is the lowest state found from five collinear starts. On the structure relaxed from parallel spins, rougher runs with fewer k-points give the states these energies in meV per Gd, by the share of Gd–Gd pairs that are opposed: this order (3/4 at 3.30 Å), −5.4; half at 3.30 Å, −3.0; 1/4 at 3.30 Å, −2.3; all at 3.30 Å, −1.3; parallel, 0. With the full k-points, and relaxed only where that promised a gain, this state lies 1.7 meV per Gd below parallel spins. This order promised next to none, so its structure is the one to which the parallel start relaxed.", "Band gap (PBEsol): none, so it is a metal. The density of states at the Fermi level, averaged over about 0.1 eV, is 0.46 per eV per atom."]}, "run_times": {"this_calculation": ["VASP, PBEsol single point, 9 runs (spin-polarised): from 31 s (6 atoms, 4×4×4 k-mesh, light settings) to 9.8 min (12 atoms, 256 k-points) on 16 vCPUs, summing to 22 min.", "The learned potential PET-OMat, finite-difference Hessian to precondition DFT's relaxation (6 atoms): 8 s on 4 vCPUs (AMD EPYC).", "VASP, PBEsol relaxation (6 atoms, 6×6×6 k-mesh, spin-polarised, 3 steps): 2.1 min on 16 vCPUs (AMD EPYC).", "VASP, PBEsol single point with band energies (12 atoms, 256 k-points, bands at 68 k-points, spin-polarised): 8.9 min on 16 vCPUs (AMD EPYC).", "Together these used 8.7 vCPU-hours."]}}